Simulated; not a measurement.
{"formula": "FePd8", "space_group": "I4/mmm", "property": "magnetic ground state among collinear orders", "method": {"name": "r²SCAN", "program": "dft", "known_error": "On metals of V to Ni other than oxides and halides in our tests, it told rightly whether a magnet has a net moment or is an antiferromagnet in 82 of 96, made strong magnets' net moments 14% too large on average, and gave moments to 13 of 22 that have no magnetic order. Its competing phases and elements may have used one too. Put on one zero, their energies agreed within 0.13 meV per atom in nine of ten, but about one magnetic run in fifty ended in another state."}, "notes": ["The moments are spins alone, and a site's is that within a sphere whose radius is about 0.4 of its atom's shortest bond.", "A label such as Pd1 counts that element's sites, in the structure's order.", "Moments that are too large can reverse the polarisation's sign, as they do in iron.", "In our tests r²SCAN made most magnetic metals' net moments too large, a few by over half. A weak moment can be several times too large, and even a large one may not be real."], "caution": "Some of these results are doubtful; see the notes after them.", "structure": {"cell": {"a": 8.248, "c": 3.885}, "sites": [["Fe", "2a", 0, 0, 0], ["Pd", "8h", 0.337, 0.337, 0], ["Pd", "8i", 0.3293, 0, 0]], "relaxed_in": "r²SCAN", "starting_structure": "a calculated one from the Open Quantum Materials Database"}, "values": {"magnetic_order": "ferromagnetic", "kind_of_order_is_decided_in_this_method": true, "net_moment_μB_per_formula_unit": 6.3, "magnetisation_T": 0.56, "site_moments_μB": {"Fe": 3.6, "Pd1": 0.37, "Pd2": 0.38}, "spin_polarisation_at_fermi_level_percent": -64, "list_of_orders": [{"order": "parallel spins", "energy_meV_per_magnetic_atom": 0}, {"order": "spins opposed in none of the Fe–Fe pairs at 3.87 Å and 1/4 at 6.15 Å", "energy_meV_per_magnetic_atom": 67}, {"order": "spins opposed in none of the Fe–Fe pairs at 3.87 Å and half at 6.15 Å", "energy_meV_per_magnetic_atom": 116}, {"order": "spins opposed in none of the Fe–Fe pairs at 3.87 Å and all at 6.15 Å", "energy_meV_per_magnetic_atom": 127}, {"order": "spins opposed in all of the Fe–Fe pairs at 3.87 Å and half at 6.15 Å", "energy_meV_per_magnetic_atom": 172}]}, "ground_state": {"method": "r²SCAN", "program": "dft", "energy_above_hull_meV_per_atom": 0}, "notes_on_the_results": {"notes": ["By their coarse meshes of k-points, the list's energies can be several meV off.", "The polarisation is averaged over about 0.1 eV, and is negative since it favours the minority spin.", "This is the lowest state found from seven collinear starts. The list's distances and energies, per Fe, are from rougher runs with fewer k-points, on the structure relaxed from parallel spins. With the two compared states relaxed and with the full k-points, the best other state of short period lies 108 meV per Fe higher. An order that turns over less often, as with two layers up and two down, lies closer to parallel spins, at +67 meV per Fe in the rougher runs, but isn't counted as the best other state. The list leaves out the state without moments, which lies at +2705."]}}